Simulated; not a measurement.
{"formula": "Pt8Zn2Al", "space_group": "C2/m", "property": "electric field gradients and quadrupole couplings", "method": {"name": "r²SCAN", "program": "dft", "known_error": "These runs use's own PAW data, which differ from the ground state's."}, "notes": ["The gradients are for atoms at rest. Vzz is the tensor's principal value of largest size. A coupling is the size of eQVzz/h, for the isotope's tabulated quadrupole moment Q (Stone, IAEA, INDC(NDS)-0833, 2021). A site's number counts its element's sites in the structure's order.", "Spin–orbit coupling is left out, which can move the gradients at and beside Pt. In our tests it moved some heavy elements' by next to nothing, and Bi's in Bi₂Se₃ by over half."], "caution": "Some of these results are doubtful; see the notes after them.", "values": {"sites": {"Pt1": {"Vzz_1e21_V_per_m2": 5.86, "asymmetry": 0.45, "Vzz_axis": "at 34° to its shortest bond (to Zn)"}, "Pt2": {"Vzz_1e21_V_per_m2": 6.53, "asymmetry": 0.09, "Vzz_axis": "at 39° to its shortest bond (to Zn)"}, "Pt3": {"Vzz_1e21_V_per_m2": -8.92, "asymmetry": 0.64, "Vzz_axis": "at 45° to its shortest bond (to Zn)"}, "Pt4": {"Vzz_1e21_V_per_m2": -6.67, "asymmetry": 0.7, "Vzz_axis": "at 38° to its shortest bond (to Zn)"}, "Zn": {"Vzz_1e21_V_per_m2": -2.39, "asymmetry": 0.34, "isotope": "67Zn", "quadrupole_coupling_size_MHz": 7.06, "highest_NQR_line_MHz": 2.07}, "Al": {"Vzz_1e21_V_per_m2": -1.17, "asymmetry": 0.78, "isotope": "27Al", "quadrupole_coupling_size_MHz": 4.15, "highest_NQR_line_MHz": 1.14}}}, "structure": {"cell": {"a": 13.824, "b": 3.986, "c": 6.169, "beta": 106.58}, "sites": [["Pt", "4i", 0.0956, 0, 0.4513], ["Pt", "4i", 0.178, 0, 0.9227], ["Pt", "4i", 0.36, 0, 0.8069], ["Pt", "4i", 0.4537, 0, 0.2739], ["Zn", "4i", 0.275, 0, 0.3568], ["Al", "2a", 0, 0, 0]], "relaxed_in": "r²SCAN", "starting_structure": "a calculated one from the Alexandria database"}, "ground_state": {"method": "r²SCAN", "program": "dft", "energy_above_hull_meV_per_atom": 68, "magnetic_order": "none"}, "notes_on_the_results": {"notes": ["By Löwdin's projections in the DFT code, Pt2's d orbitals hold 9.08 electrons, and dxy + dx²−y² − (dxz + dyz)/2 − dz² is −0.06, with z along the axis of Vzz; Pt3's d orbitals hold 9.11 electrons, and dxy + dx²−y² − (dxz + dyz)/2 − dz² is +0.05, with z along the axis of Vzz; Pt4's d orbitals hold 9.06 electrons, and dxy + dx²−y² − (dxz + dyz)/2 − dz² is −0.02, with z along the axis of Vzz. These counts move charge from anions to cations, so they compare only between sites with like neighbours, and to about 0.03 electron. A positive imbalance makes Vzz more positive, but uneven p orbitals, which aren't counted, often outweigh it.", "The gradient at Pt1, Pt2, Pt3 and Pt4 is what is left of large parts that cancel.", "At Zn and Al, a coarser mesh of k-points may change the gradient by up to a quarter, or by 0.04 × 10²¹ V/m² where it is small.", "We haven't compared a gradient at Pt1, Pt2, Pt3 and Pt4 with measurement, so the known error doesn't cover it."]}, "run_times": {"this_property": ["r²SCAN single point with electric field gradients (11 atoms, 1,280 k-points): 37 s on 16 vCPUs (Intel Xeon).", "r²SCAN single point with electric field gradients on a coarser k-mesh as a check (11 atoms, 600 k-points): 80 s on 4 vCPUs (Intel Xeon).", "r²SCAN single point (11 atoms, 600 k-points): 12 s on 16 vCPUs (AMD EPYC).", "Together these used 18 vCPU-minutes."]}}